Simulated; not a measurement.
{"formula": "C3H3KO3", "space_group": "P2_1/c", "property": "large polarons", "method": {"name": "r²SCAN+rVV10, by Fröhlich's model and Feynman's solution of it, from the band masses, the Born charges and the vibrations at Γ, with the response to a field in r²SCAN", "program": "dft", "known_error": "In our tests on six simple semiconductors and halides, the electrons' coupling lay within 20% of the value that follows from measurements in five (listed by Devreese, arXiv:cond-mat/0004497) and was half of it in CuCl (whose measured phonon we took from memory), and holes, edges of d or f bands and compounds of Pb, Bi or Po weren't tested."}, "notes": ["Masses are in electron masses, at the polar phonons' energy from each band edge, and α is the Fröhlich coupling. The model leaves out short-range forces, which can trap a carrier whatever its α.", "Here k is in the reciprocal vectors of the cell that is given.", "The remaining notes are on the crystal's structure and ground state.", "The gap in r²SCAN+rVV10 is typically 20 to 30% too narrow, by our tests."], "caution": "Some of these results are doubtful; see the notes after them.", "values": {"electron_frohlich_coupling": 10.6, "electron_polaron_binding_meV": null, "electron_polaron_mass_m_e": null, "hole_frohlich_coupling": null, "hole_polaron_binding_meV": null, "hole_polaron_mass_m_e": null, "mean_longitudinal_polar_phonon_meV": 30}, "structure": {"cell": {"a": 3.891, "b": 5.828, "c": 21.342, "beta": 95.84}, "sites": [["K", "4e", 0.1712, 0.1291, 0.1934], ["H", "4e", 0.2241, 0.709, 0.0012], ["H", "4e", 0.3224, 0.5789, 0.5617], ["H", "4e", 0.342, 0.2292, 0.9678], ["C", "4e", 0.3772, 0.5738, 0.093], ["C", "4e", 0.391, 0.7463, 0.5435], ["C", "4e", 0.4012, 0.114, 0.343], ["O", "4e", 0.2009, 0.0984, 0.5855], ["O", "4e", 0.3165, 0.1825, 0.8302], ["O", "4e", 0.3326, 0.5594, 0.8095]], "relaxed_in": "r²SCAN+rVV10", "starting_structure": "a measured one from the Crystallography Open Database"}, "ground_state": {"method": "r²SCAN+rVV10", "program": "dft", "energy_above_hull_meV_per_atom": 174, "magnetic_order": "none"}, "notes_on_the_results": {"notes": ["ε∞ is 2.21 and ε₀ is 3.73, and 1/ε∞ − 1/ε₀, as a mean over directions, is 0.185. The longitudinal polar modes that screen most lie between 10 and 148 meV. One mean stands for them only roughly.", "Electrons, at the zone-boundary point k = (0, 0.5, 0): the conductivity mass is 3.8, and α uses ⟨√m⟩² = 5.6, over 2 bands. Summed over the polar modes, α is 10.56, and with a mean phonon of 29 meV the length √(ħ/2mω) is 4.9 Å. The polaron is bound by 421 meV, and its mass is 2700. With the band's anisotropy, the coupling is taken to add to the polaron's mass as α = 14.57 would in a round band. The bands' mixing, which is left out, would make the polaron heavier. By direction and band, the masses run from about 1.8 to 150 or more, so one mass stands for them only roughly. The polaron's binding and mass count as no value, since so strongly coupled a carrier may well trap itself and hop, which a large polaron's model doesn't describe.", "Holes, at a point near k = (0.5, 0.41, 0): the conductivity mass is 0.82, and α uses ⟨√m⟩² = 18, over 2 bands. Summed over the polar modes, α is 18.68, and with a mean phonon of 29 meV the length √(ħ/2mω) is 2.7 Å. The polaron is bound by 1160 meV, and its mass is 39. With the band's anisotropy, the coupling is taken to add to the polaron's mass as α = 8.60 would in a round band. The bands' mixing, which is left out, would make the polaron heavier. By direction and band, the masses run from about 4.8 to 140 or more, so one mass stands for them only roughly. The polaron's binding and mass are unsure, since so strongly coupled a carrier may well trap itself and hop, which a large polaron's model doesn't describe. None of these numbers for the holes counts as a value, since in some directions their band turns back short of the energy at which its mass is fitted, which can make the conductivity mass several times too light, and since in r²SCAN+rVV10 another valley at Γ, or a flat stretch of the band, lies within 0.05 eV of their edge, and the model leaves that out.", "The lowest vibration at Γ, at 25 cm⁻¹, is too near zero to tell whether the crystal would distort.", "The remaining notes are on the crystal's structure and ground state.", "Its volume ends 6% smaller than in the measured structure from which it began. The calculation leaves out thermal and zero-point expansion."]}, "run_times": {"this_property": ["r²SCAN+rVV10 finite-difference Γ-point phonons with their ground state (40 atoms, 30 k-points): 4.8 min on 16 vCPUs (AMD EPYC).", "r²SCAN DFPT permittivity and Born charges with their ground state (40 atoms, 30 k-points, further k-points of its own for the field's response): 22 s on 16 vCPUs (Intel Xeon).", "r²SCAN+rVV10 single point with band energies, 6 runs (40 atoms, 20 k-points): from 4 s (bands at 1 k-point) to 31 s (bands at 197 k-points) on 16 vCPUs, summing to 79 s.", "Together these used 1.7 vCPU-hours."]}}